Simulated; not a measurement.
{"formula": "NiIr2Zn", "space_group": "C2/m", "property": "relaxed structure and formation energy", "method": {"name": "r²SCAN", "program": "our DFT code", "known_error": "On magnetic metals in our tests, it missed measured formation enthalpies by 0.08 eV per atom and volumes by 2% on average. Its competing phases and elements may have used any of our builds. Put on one zero, their energies agreed within 0.13 meV per atom in nine of ten, but about one magnetic run in fifty ended in another state."}, "notes": ["A learned potential took the relaxation's first steps, and DFT finished it. No distortion of lower symmetry was looked for, except any that an order of spins or orbitals brings, so the crystal may be unstable against one.", "The values with spin–orbit coupling rest on a further run, with no atom moved and the spins started along c. All the others leave it out. In our tests on six compounds, our DFT code and VASP differed by 0.01 eV per atom on average in the coupling's effect on the formation energy.", "The hull is built from a list of measured and predicted phases of these elements, in the same method. Most of those were relaxed by a learned potential and then loosely by DFT, which in a few left the potential's cell as it was.", "In our tests the cohesive energies of 22 transition metals missed by 0.4 eV per atom on average, and a compound carries its elements' errors in proportion.", "The states at the Fermi level are averaged over about 0.1 eV.", "The formation energy is relative to ferromagnetic fcc Ni, fcc Ir and hcp Zn.", "r²SCAN can give a metal moments that are too large, or that the real one lacks, and can choose the wrong order."], "structure": {"cell": {"a": 8.559, "b": 2.704, "c": 4.665, "beta": 100.88}, "sites": [["Ni", "2a", 0, 0, 0], ["Ir", "4i", 0.2521, 0, 0.7553], ["Zn", "2d", 0, 0.5, 0.5]], "relaxed_in": "r²SCAN", "before_relaxation": {"source": "a calculated one from the Alexandria database", "space_group": "C2/m", "cell": {"a": 8.673, "b": 2.72, "c": 4.696, "beta": 100.64}, "sites": [["Ni", "2a", 0, 0, 0], ["Ir", "4i", 0.2532, 0, 0.7559], ["Zn", "2d", 0, 0.5, 0.5]]}}, "values": {"formation_energy_eV_per_atom": -0.096, "energy_above_hull_meV_per_atom": 37, "cohesive_energy_eV_per_atom": 5.19, "band_gap_eV": 0.0, "states_at_fermi_level_per_eV_per_atom": 0.76, "unenhanced_sommerfeld_coefficient_mJ_per_K2_per_mol_of_atoms": 1.79, "density_g_per_cm3": 15.92, "volume_Å3_per_atom": 13.26, "magnetic_order": "ferromagnetic", "kind_of_order_is_decided_in_this_method": true, "net_moment_μB_per_formula_unit": 1.27, "formation_energy_with_spin_orbit_eV_per_atom": -0.107, "band_gap_with_spin_orbit_eV": 0.0, "states_at_fermi_level_with_spin_orbit_per_eV_per_atom": 0.69, "dimensions_of_bonding": 3, "is_polar": false, "nearest_neighbours_Å": {"Ni–Ir": 2.59, "Ir–Zn": 2.62}, "neighbours": {"Ni": "6 Ir (4 at 2.59 and 2 at 2.63 Å), 4 Zn at 2.70 Å and 2 Ni at 2.70 Å [cuboctahedron]", "Ir": "3 Ni (2 at 2.59 and 1 at 2.63 Å), 3 Zn (1 at 2.62 and 2 at 2.63 Å) and 6 Ir (2 at 2.66, 2 at 2.70 and 2 at 2.73 Å) [cuboctahedron]", "Zn": "6 Ir (2 at 2.62 and 4 at 2.63 Å), 4 Ni at 2.70 Å and 2 Zn at 2.70 Å [cuboctahedron]"}, "lowest_mixture_of_other_formulas": [{"formula": "NiIrZn2", "space_group": "P4/mmm", "share_of_atoms": 0.5, "formation_energy_eV_per_atom": -0.256, "structure_is_from": "Alexandria"}, {"formula": "NiIr", "space_group": "I4_1/amd", "share_of_atoms": 0.25, "formation_energy_eV_per_atom": -0.021, "structure_is_from": "Alexandria"}, {"formula": "Ir", "share_of_atoms": 0.25}], "energy_above_that_mixture_meV_per_atom": 37}, "notes_on_the_results": {"notes": ["Another structure of this formula, one built by analogy with a form of MnIr₂Zn, in space group Fm-3m, lies 64 meV per atom above the crystal."]}, "run_times": {"relaxation_and_ground_state": ["The learned potential PET-OMat, first guess at the structure, which DFT may not use (4 atoms): 11 s on 4 vCPUs (AMD EPYC).", "Our DFT code, r²SCAN single point, 10 runs (4 atoms): from 9 s (972 k-points, light settings) to 25 s (1,152 k-points, spin-polarised, light settings) on 4 vCPUs (AMD EPYC), summing to 2.6 min.", "Our DFT code, r²SCAN single point, 11 runs (spin-polarised): from 7 s (8 atoms, 480 k-points, light settings) to 71 s (16 atoms, 1,080 k-points) on 16 vCPUs (AMD EPYC), summing to 3.6 min.", "Our DFT code, r²SCAN relaxation, 6 runs (spin-polarised): from 13 s (4 atoms, 768 k-points, 6 steps) to 78 s (16 atoms, 1,080 k-points, 4 steps) on 16 vCPUs (AMD EPYC), summing to 3.8 min.", "Our DFT code, r²SCAN single point with band energies (4 atoms, 4,320 k-points, bands at 1,059 k-points, spin-polarised): 28 s on 16 vCPUs (AMD EPYC).", "Our DFT code, r²SCAN single point with density of states (4 atoms, 3,087 k-points, spin-polarised): 25 s on 16 vCPUs (AMD EPYC).", "Our DFT code, r²SCAN+SOC single point with density of states (4 atoms, 3,087 k-points): 57 s on 16 vCPUs (AMD EPYC).", "Together these used 2.7 vCPU-hours."]}}